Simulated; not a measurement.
{"material": "TaPt₃ on ZnO(0001)", "family": "contacts to zinc oxide and gallium oxide", "design": {"semiconductor": "ZnO", "face": "(0001)", "contact": "TaPt3"}, "name": "TaPt₃ on ZnO(0001)", "semiconductor": "ZnO", "semiconductor_face": "(0001)", "contact": "TaPt3", "contact_structure": "relaxed from COD 1523695", "contact_space_group": "P2_1/m", "spin": "none, so any magnetic order is left out", "terminating_element": null, "segregated_element": null, "method": "Periodic cells of alternating semiconductor and contact, each with two interfaces and its own orientation of the contact, which takes the strain. The learned potential PET-MAD chose each cell's endings and arrangement. Our DFT code then relaxed all but the semiconductor's middle in r²SCAN (PAW, 480 eV). A barrier joins r²SCAN's Fermi level to the bulk's HSE06 band edges through the electrostatic potential in that middle, with spin–orbit coupling in the valence edge. It is the named face's, and the interface energy is the mean of that face's and the opposite one's. The interface energy is against the bulk semiconductor and the strained contact, whose strain energy is the learned potential's, at the chemical potentials given, which are in the middle of any range that is left free, and against the pure element for any added atoms. That with no reservoir has each cell at the potentials that favour it least, of those that the two crystals allow. A relaxation has settled once its forces are under 0.12 eV/Å and the next step promises under 0.03 eV, or once they are under 0.35 eV/Å and two steps have gained under 0.03 eV.", "check_against_measurements": {"summary": "This method failed its comparison with measurements on such contacts. Against published electron barriers of 28 contacts on ZnO and β-Ga₂O₃, it was 0.57 eV off (root mean square), and 0.28 eV too low on average. The difference between two contacts was 0.75 eV off, which is worse than the 0.25 eV of predicting none, as it makes barriers vary with the metal far more than measured ones do. Compounds and interface energies are unchecked. That comparison came before the search was made to favour stoichiometric faces, and a rerun of most of its cases was still worse than predicting none. The calculated gaps of ZnO and β-Ga₂O₃ are only 2.50 and 4.19 eV, against a measured 3.35 (as quoted in Allen's thesis, University of Canterbury, 2008) and 4.88 (as quoted by Mock et al., Physical Review B 96, 245205, 2017), so hole barriers are probably too low. So these values are this method's, and aren't known to be a real contact's.", "properties": {}}, "notes": ["on this polar face the barrier is rough, as the potential's slope in the semiconductor's middle is followed in a straight line to the face", "every interface is clean and at 0 K; the search lets the outer 3 to 4 Å of each crystal mix, which for a reactive metal can take up most or all of the contact, as that may be only 11 Å thick", "the search is short and can miss the lowest arrangement, and the barriers have no image lowering or band bending", "the k-mesh is shifted to leave out the zone's centre, so states at a band's very edge aren't sampled; a negative barrier means that the Fermi level lies in the band, and its size is rough", "VASP supplied the band edges' small steps from the k-mesh to the true extrema, and the spin–orbit shift", "in choosing the cells, any more or less O than a stoichiometric face has was priced at whichever end of the semiconductor's range of chemical potentials favours it least", "the search could add or remove outer atoms, so the element that meets the contact needn't be the one that usually ends this face"], "caution": "Some of these results are doubtful; see the notes after them.", "electron_barrier_eV": -0.72, "hole_barrier_eV": 3.22, "hse06_band_gap_eV": 2.5, "interface_energy_J_per_m2": 1.29, "interface_energy_with_no_reservoir_J_per_m2": 1.63, "values_are": "means over the cells", "cells_without_a_result": 0, "barrier_standard_error_eV": 0.26, "barrier_standard_error_is": "from these cells' scatter", "chemical_potentials_against_the_elements_eV": {"Zn": -1.64, "O": -1.64, "Ta": -1.54, "Pt": -0.51}, "cells": [{"contact_face": "(10-1)", "contact_strains_percent": [0.8, 0.2], "area_angstrom2": 54.5, "formula": "O55Pt42Ta15Zn54", "electron_barrier_eV": -0.46, "hole_barrier_eV": 2.96, "interface_energy_J_per_m2": 1.11, "rough_electron_barrier_at_the_opposite_face_eV": 0.76, "k_mesh": [6, 4, 1], "largest_force_eV_per_angstrom": 0.028, "relaxation_settled": true, "thickest_mixed_layer_angstrom": 1.1, "contact_atoms": 57, "contact_atoms_over_3.6_angstrom_from_the_semiconductors": 39, "structure_from_the_learned_potential": {"lattice_angstrom": [[0.0, 5.61, 0.0], [-9.716, 0.0, 0.0], [-4.733, -0.417, 40.669]], "species": ["Pt", "Ta", "Pt", "Pt", "Pt", "Pt", "Pt", "Pt", "Pt", "Pt", "Pt", "Ta", "Pt", "Ta", "Zn", "Ta", "O", "O", "Zn", "O", "O", "O", "O", "O", "Zn", "Zn", "Zn", "Zn", "O", "O", "O", "O", "O", "O", "Zn", "Zn", "Zn", "Zn", "Zn", "Zn", "O", "O", "O", "O", "O", "O", "Zn", "Zn", "Zn", "Zn", "Zn", "Zn", "O", "O", "O", "O", "O", "O", "Zn", "Zn", "Zn", "Zn", "Zn", "Zn", "O", "O", "O", "O", "O", "O", "Zn", "Zn", "Zn", "Zn", "Zn", "Zn", "O", "O", "O", "O", "O", "O", "Zn", "Zn", "Zn", "Zn", "Zn", "Zn", "O", "O", "O", "O", "O", "O", "Zn", "Zn", "Zn", "Zn", "Zn", "Zn", "O", "O", "O", "O", "O", "Zn", "O", "Zn", "Zn", "Zn", "Zn", "Zn", "O", "O", "O", "O", "O", "Zn", "Zn", "Zn", "Zn", "Zn", "Zn", "O", "Pt", "Pt", "Ta", "Pt", "Pt", "Pt", "Pt", "Ta", "Pt", "Ta", "Pt", "Pt", "Pt", "Ta", "Pt", "Pt", "Pt", "Pt", "Pt", "Pt", "Ta", "Pt", "Ta", "Pt", "Pt", "Ta", "Pt", "Ta", "Pt", "Pt", "Pt", "Pt", "Pt", "Pt", "Pt", "Pt", "Ta", "Pt", "Ta", "Pt", "Pt", "Ta"], "cartesian_positions_angstrom": [[-6.662, 5.439, -15.799], [-6.698, 2.631, -15.773], [-9.126, 1.203, -15.795], [-9.13, 4.059, -15.79], [-2.074, 1.261, -14.932], [-2.063, 4.062, -14.92], [-4.759, 4.018, -14.269], [-4.773, 1.296, -14.224], [-7.513, 1.208, -13.51], [-0.156, 2.618, -13.431], [-7.493, 3.94, -13.508], [-0.185, 5.405, -13.131], [-2.772, 5.52, -12.687], [-2.804, 2.742, -12.628], [-5.707, 5.335, -12.371], [-6.446, 2.294, -11.346], [-4.316, 2.951, -11.287], [-9.695, 5.381, -11.154], [-0.163, 1.778, -10.366], [-1.798, 2.679, -10.852], [-5.484, 0.798, -10.686], [-3.028, 5.485, -10.569], [-6.548, 4.064, -10.624], [-7.953, 1.702, -10.421], [-1.448, 4.506, -10.083], [-7.928, 5.307, -10.068], [-4.684, 4.595, -9.953], [-3.482, 1.664, -9.961], [-8.109, 4.745, -8.228], [-1.549, 4.639, -8.155], [-3.266, 1.851, -8.081], [-0.073, 1.862, -8.344], [-4.807, 4.646, -8.049], [-6.466, 1.872, -8.011], [-8.101, 2.802, -7.689], [-6.453, 0.035, -7.49], [-1.603, 2.765, -7.505], [-9.69, 0.058, -7.502], [-3.17, 5.569, -7.456], [-4.916, 2.771, -7.41], [-6.482, -0.011, -5.513], [-8.133, 2.819, -5.633], [-3.214, -0.004, -5.51], [-4.852, 2.806, -5.454], [0.003, 0.016, -5.552], [-1.614, 2.801, -5.55], [-8.098, 4.652, -4.916], [0.02, 1.884, -4.903], [-4.858, 4.687, -4.891], [-6.525, 1.882, -4.931], [-1.595, 4.665, -4.894], [-3.23, 1.869, -4.89], [-8.097, 4.675, -2.929], [0.0, 1.87, -2.929], [-4.858, 4.675, -2.929], [-6.478, 1.87, -2.929], [-1.619, 4.675, -2.929], [-3.239, 1.87, -2.929], [-6.478, 0.0, -2.296], [-8.097, 2.805, -2.296], [-3.239, 0.0, -2.296], [-4.858, 2.805, -2.296], [0.0, 0.0, -2.296], [-1.619, 2.805, -2.296], [-6.478, 0.0, -0.316], [-8.097, 2.805, -0.316], [-3.239, 0.0, -0.316], [-4.858, 2.805, -0.316], [0.0, 0.0, -0.316], [-1.619, 2.805, -0.316], [-8.097, 4.675, 0.316], [0.0, 1.87, 0.316], [-4.858, 4.675, 0.316], [-6.478, 1.87, 0.316], [-1.619, 4.675, 0.316], [-3.239, 1.87, 0.316], [-8.097, 4.675, 2.296], [0.0, 1.87, 2.296], [-4.858, 4.675, 2.296], [-6.478, 1.87, 2.296], [-1.619, 4.675, 2.296], [-3.239, 1.87, 2.296], [-6.478, 0.0, 2.929], [-8.097, 2.805, 2.929], [-3.239, 0.0, 2.929], [-4.858, 2.805, 2.929], [0.0, 0.0, 2.929], [-1.619, 2.805, 2.929], [-6.474, -0.002, 4.912], [-8.105, 2.8, 4.915], [-3.242, 0.006, 4.919], [-4.854, 2.808, 4.917], [0.0, 0.004, 4.96], [-1.623, 2.796, 4.913], [-8.07, 4.658, 5.503], [-0.008, 1.898, 5.532], [-4.858, 4.675, 5.531], [-6.476, 1.87, 5.506], [-1.646, 4.654, 5.494], [-3.242, 1.872, 5.542], [-6.503, 1.874, 7.479], [-1.614, 4.634, 7.514], [-3.218, 1.88, 7.526], [-8.09, 4.652, 7.528], [-4.858, 4.69, 7.517], [-9.719, -0.008, 7.778], [-0.018, 1.883, 7.565], [-4.878, 2.794, 8.088], [-3.22, 0.001, 8.114], [-6.478, 0.026, 8.126], [-8.081, 2.786, 8.199], [-1.639, 2.805, 8.259], [-3.16, 5.604, 10.07], [-4.916, 2.806, 10.045], [-6.514, 0.06, 10.092], [-8.099, 2.774, 10.152], [-1.658, 2.782, 10.247], [-4.867, 4.736, 10.624], [-3.323, 1.841, 10.781], [-7.847, 4.572, 10.976], [-9.699, 2.06, 11.03], [-6.44, 1.905, 11.032], [-2.052, 4.474, 11.268], [-0.072, 5.385, 11.261], [-4.536, 0.773, 12.869], [-4.493, 3.598, 12.876], [-9.615, 5.294, 13.167], [-7.294, 3.671, 13.339], [-7.298, 0.9, 13.359], [-0.159, 2.401, 13.485], [-2.394, 4.967, 13.85], [-2.721, 2.16, 14.256], [-5.519, 2.234, 14.99], [-5.533, 5.012, 14.978], [-0.873, 0.797, 15.694], [-8.143, 5.043, 15.599], [-0.883, 3.67, 15.78], [-8.192, 2.233, 15.67], [-3.566, 0.792, 16.442], [-3.569, 3.634, 16.434], [-6.264, 3.63, 17.266], [-6.26, 0.814, 17.261], [-8.956, 0.83, 17.982], [-8.954, 3.617, 18.002], [-1.675, 5.041, 18.044], [-1.69, 2.218, 18.061], [-4.356, 2.222, 18.764], [-4.362, 5.025, 18.785], [-7.107, 2.224, 19.536], [-7.111, 5.035, 19.562], [-0.06, 5.032, 20.253], [-0.076, 2.225, 20.292], [-2.509, 0.815, 20.323], [-2.504, 3.634, 20.319], [-5.208, 0.825, 21.068], [-5.208, 3.625, 21.067], [-7.888, 3.63, 21.852], [-7.889, 0.823, 21.85], [-0.854, 0.827, 22.616], [-0.854, 3.612, 22.615], [-3.293, 5.025, 22.64], [-3.307, 2.222, 22.662], [-5.984, 2.234, 23.367], [-6.028, 5.035, 23.39], [-8.676, 2.224, 24.145], [-8.693, 5.042, 24.175]]}, "structure_relaxed_in_r2scan": {"lattice_angstrom": [[0.0, 5.61, 0.0], [-9.716, 0.0, 0.0], [-4.755, -0.443, 40.579]], "species": ["Pt", "Ta", "Pt", "Pt", "Pt", "Pt", "Pt", "Pt", "Pt", "Pt", "Pt", "Ta", "Pt", "Ta", "Zn", "Ta", "O", "O", "Zn", "O", "O", "O", "O", "O", "Zn", "Zn", "Zn", "Zn", "O", "O", "O", "O", "O", "O", "Zn", "Zn", "Zn", "Zn", "Zn", "Zn", "O", "O", "O", "O", "O", "O", "Zn", "Zn", "Zn", "Zn", "Zn", "Zn", "O", "O", "O", "O", "O", "O", "Zn", "Zn", "Zn", "Zn", "Zn", "Zn", "O", "O", "O", "O", "O", "O", "Zn", "Zn", "Zn", "Zn", "Zn", "Zn", "O", "O", "O", "O", "O", "O", "Zn", "Zn", "Zn", "Zn", "Zn", "Zn", "O", "O", "O", "O", "O", "O", "Zn", "Zn", "Zn", "Zn", "Zn", "Zn", "O", "O", "O", "O", "O", "Zn", "O", "Zn", "Zn", "Zn", "Zn", "Zn", "O", "O", "O", "O", "O", "Zn", "Zn", "Zn", "Zn", "Zn", "Zn", "O", "Pt", "Pt", "Ta", "Pt", "Pt", "Pt", "Pt", "Ta", "Pt", "Ta", "Pt", "Pt", "Pt", "Ta", "Pt", "Pt", "Pt", "Pt", "Pt", "Pt", "Ta", "Pt", "Ta", "Pt", "Pt", "Ta", "Pt", "Ta", "Pt", "Pt", "Pt", "Pt", "Pt", "Pt", "Pt", "Pt", "Ta", "Pt", "Ta", "Pt", "Pt", "Ta"], "cartesian_positions_angstrom": [[-6.642, 5.465, -15.702], [-6.67, 2.662, -15.729], [-9.083, 1.226, -15.789], [-9.088, 4.092, -15.782], [-2.007, 1.27, -14.884], [-1.987, 4.08, -14.858], [-4.72, 4.032, -14.267], [-4.736, 1.319, -14.236], [-7.52, 1.251, -13.482], [-0.132, 2.628, -13.382], [-7.498, 3.98, -13.481], [-0.149, 5.426, -13.116], [-2.779, 5.537, -12.66], [-2.792, 2.73, -12.651], [-5.698, 5.376, -12.411], [-6.453, 2.296, -11.3], [-4.31, 2.939, -11.275], [-9.714, 5.378, -11.135], [-0.153, 1.806, -10.411], [-1.819, 2.68, -10.819], [-5.492, 0.784, -10.688], [-3.019, 5.486, -10.568], [-6.565, 4.025, -10.52], [-7.953, 1.667, -10.364], [-1.454, 4.494, -10.065], [-7.948, 5.29, -10.068], [-4.693, 4.598, -9.973], [-3.47, 1.674, -9.958], [-8.125, 4.738, -8.204], [-1.556, 4.643, -8.135], [-3.272, 1.849, -8.067], [-0.09, 1.866, -8.343], [-4.804, 4.644, -8.052], [-6.47, 1.859, -7.954], [-8.111, 2.79, -7.716], [-6.458, 0.011, -7.495], [-1.609, 2.768, -7.504], [-9.696, 0.068, -7.503], [-3.177, 5.571, -7.458], [-4.914, 2.776, -7.413], [-6.485, -0.022, -5.504], [-8.14, 2.815, -5.625], [-3.216, -0.01, -5.503], [-4.854, 2.803, -5.443], [-0.001, 0.015, -5.542], [-1.618, 2.796, -5.54], [-8.102, 4.646, -4.925], [0.017, 1.883, -4.909], [-4.859, 4.683, -4.896], [-6.53, 1.877, -4.953], [-1.596, 4.661, -4.902], [-3.235, 1.864, -4.897], [-8.097, 4.675, -2.929], [0.0, 1.87, -2.929], [-4.858, 4.675, -2.929], [-6.478, 1.87, -2.929], [-1.619, 4.675, -2.929], [-3.239, 1.87, -2.929], [-6.478, 0.0, -2.296], [-8.097, 2.805, -2.296], [-3.239, 0.0, -2.296], [-4.858, 2.805, -2.296], [0.0, 0.0, -2.296], [-1.619, 2.805, -2.296], [-6.478, 0.0, -0.316], [-8.097, 2.805, -0.316], [-3.239, 0.0, -0.316], [-4.858, 2.805, -0.316], [0.0, 0.0, -0.316], [-1.619, 2.805, -0.316], [-8.097, 4.675, 0.316], [0.0, 1.87, 0.316], [-4.858, 4.675, 0.316], [-6.478, 1.87, 0.316], [-1.619, 4.675, 0.316], [-3.239, 1.87, 0.316], [-8.097, 4.675, 2.296], [0.0, 1.87, 2.296], [-4.858, 4.675, 2.296], [-6.478, 1.87, 2.296], [-1.619, 4.675, 2.296], [-3.239, 1.87, 2.296], [-6.478, 0.0, 2.929], [-8.097, 2.805, 2.929], [-3.239, 0.0, 2.929], [-4.858, 2.805, 2.929], [0.0, 0.0, 2.929], [-1.619, 2.805, 2.929], [-6.476, -0.004, 4.903], [-8.112, 2.799, 4.905], [-3.239, 0.009, 4.913], [-4.852, 2.807, 4.908], [-0.006, 0.006, 4.955], [-1.624, 2.8, 4.907], [-8.073, 4.659, 5.51], [-0.012, 1.903, 5.551], [-4.857, 4.676, 5.537], [-6.477, 1.873, 5.508], [-1.651, 4.654, 5.518], [-3.24, 1.874, 5.56], [-6.504, 1.886, 7.463], [-1.62, 4.635, 7.53], [-3.22, 1.89, 7.532], [-8.099, 4.654, 7.514], [-4.858, 4.697, 7.504], [-9.721, -0.006, 7.79], [-0.027, 1.885, 7.572], [-4.885, 2.806, 8.116], [-3.231, 0.011, 8.147], [-6.481, 0.037, 8.134], [-8.074, 2.789, 8.226], [-1.644, 2.806, 8.313], [-3.186, 5.62, 10.089], [-4.931, 2.823, 10.055], [-6.535, 0.065, 10.069], [-8.113, 2.769, 10.157], [-1.662, 2.773, 10.288], [-4.905, 4.754, 10.681], [-3.353, 1.862, 10.837], [-7.818, 4.555, 11.016], [-9.688, 2.034, 11.063], [-6.442, 1.897, 11.075], [-2.059, 4.502, 11.277], [-0.104, 5.379, 11.285], [-4.524, 0.734, 12.892], [-4.488, 3.614, 12.906], [-9.584, 5.19, 13.195], [-7.289, 3.648, 13.349], [-7.299, 0.879, 13.351], [-0.092, 2.38, 13.518], [-2.372, 4.981, 13.85], [-2.697, 2.188, 14.26], [-5.505, 2.214, 14.975], [-5.542, 5.005, 14.986], [-0.862, 0.797, 15.682], [-8.136, 5.034, 15.606], [-0.886, 3.69, 15.757], [-8.16, 2.229, 15.672], [-3.56, 0.782, 16.413], [-3.571, 3.633, 16.418], [-6.253, 3.618, 17.264], [-6.248, 0.819, 17.261], [-8.96, 0.833, 17.977], [-8.954, 3.604, 17.992], [-1.664, 5.029, 18.037], [-1.688, 2.215, 18.042], [-4.333, 2.216, 18.735], [-4.348, 5.021, 18.76], [-7.096, 2.219, 19.52], [-7.11, 5.024, 19.543], [-0.04, 5.029, 20.224], [-0.066, 2.22, 20.269], [-2.493, 0.81, 20.287], [-2.491, 3.635, 20.283], [-5.198, 0.813, 21.031], [-5.197, 3.633, 21.032], [-7.878, 3.618, 21.818], [-7.877, 0.826, 21.817], [-0.851, 0.82, 22.602], [-0.851, 3.619, 22.604], [-3.272, 5.024, 22.613], [-3.29, 2.221, 22.606], [-5.954, 2.226, 23.308], [-6.033, 5.027, 23.363], [-8.634, 2.221, 24.084], [-8.712, 5.034, 24.131]]}}, {"contact_face": "(001)", "contact_strains_percent": [0.8, -0.7], "area_angstrom2": 54.5, "formula": "O54Pt42Ta15Zn54", "electron_barrier_eV": -0.97, "hole_barrier_eV": 3.47, "interface_energy_J_per_m2": 1.46, "rough_electron_barrier_at_the_opposite_face_eV": 1.07, "k_mesh": [6, 4, 1], "largest_force_eV_per_angstrom": 0.119, "relaxation_settled": true, "thickest_mixed_layer_angstrom": 0.3, "contact_atoms": 57, "contact_atoms_over_3.6_angstrom_from_the_semiconductors": 40, "structure_from_the_learned_potential": {"lattice_angstrom": [[0.0, 5.61, 0.0], [-9.716, 0.0, 0.0], [-0.748, -0.598, 41.158]], "species": ["Pt", "Ta", "Pt", "Ta", "Pt", "Pt", "Pt", "Pt", "Pt", "Pt", "Pt", "Pt", "Pt", "Pt", "Ta", "Ta", "Zn", "Zn", "Ta", "O", "O", "O", "O", "O", "Zn", "O", "Zn", "Zn", "Zn", "O", "Zn", "O", "O", "O", "O", "O", "Zn", "Zn", "Zn", "Zn", "Zn", "O", "O", "O", "O", "O", "O", "Zn", "Zn", "Zn", "Zn", "Zn", "Zn", "O", "O", "O", "O", "O", "O", "Zn", "Zn", "Zn", "Zn", "Zn", "Zn", "O", "O", "O", "O", "O", "O", "Zn", "Zn", "Zn", "Zn", "Zn", "Zn", "O", "O", "O", "O", "O", "O", "Zn", "Zn", "Zn", "Zn", "Zn", "Zn", "O", "O", "O", "O", "O", "O", "Zn", "Zn", "Zn", "Zn", "Zn", "Zn", "O", "O", "O", "Zn", "Zn", "O", "O", "O", "Zn", "Zn", "Zn", "Zn", "O", "O", "O", "O", "Zn", "Zn", "Zn", "Zn", "Zn", "Zn", "O", "O", "Pt", "Ta", "Ta", "Pt", "Pt", "Pt", "Pt", "Pt", "Ta", "Pt", "Ta", "Pt", "Pt", "Pt", "Pt", "Pt", "Pt", "Pt", "Pt", "Pt", "Ta", "Ta", "Pt", "Pt", "Pt", "Pt", "Pt", "Pt", "Pt", "Pt", "Ta", "Ta", "Ta", "Ta", "Pt", "Pt", "Pt", "Pt", "Pt", "Pt"], "cartesian_positions_angstrom": [[-9.509, 0.993, -16.266], [-9.528, 3.766, -16.246], [-4.656, 0.945, -16.276], [-4.651, 3.8, -16.236], [-7.076, 2.368, -16.277], [-2.206, 5.188, -16.292], [-7.08, 5.181, -16.238], [-2.243, 2.369, -16.245], [-0.61, 5.223, -14.006], [-0.602, 2.403, -14.004], [-5.436, 5.159, -13.931], [-5.397, 2.303, -14.05], [-7.915, 3.773, -13.968], [-3.028, 3.812, -13.963], [-3.072, 0.999, -13.534], [-7.922, 0.944, -13.667], [-4.041, 4.316, -11.722], [-6.549, 2.838, -11.944], [-9.374, 4.256, -11.655], [-3.111, 1.154, -11.727], [-8.054, 0.902, -11.823], [-0.749, 2.866, -11.159], [-7.858, 3.667, -10.716], [-0.52, 5.511, -10.584], [-3.578, 2.197, -10.147], [-5.207, 3.162, -10.626], [-9.367, 1.58, -10.184], [-2.18, 4.456, -10.052], [-6.466, 3.807, -9.233], [-3.241, 1.836, -8.282], [-4.765, 2.818, -7.404], [-7.962, 4.666, -8.048], [-9.642, 1.802, -8.265], [-6.472, 2.07, -8.053], [-1.672, 4.598, -8.145], [-4.992, 4.683, -8.057], [-1.572, 2.703, -7.584], [-8.177, 2.81, -7.395], [0.029, 5.497, -7.631], [-3.318, -0.05, -7.572], [-6.49, 0.231, -7.439], [-6.48, 0.05, -5.47], [-8.136, 2.808, -5.452], [-3.23, -0.003, -5.586], [-4.813, 2.812, -5.464], [-0.02, -0.019, -5.616], [-1.61, 2.771, -5.609], [-8.111, 4.707, -4.913], [-0.025, 1.817, -4.9], [-4.858, 4.707, -4.906], [-6.473, 1.919, -4.883], [-1.62, 4.645, -4.941], [-3.203, 1.84, -4.894], [-8.097, 4.675, -2.929], [0.0, 1.87, -2.929], [-4.858, 4.675, -2.929], [-6.478, 1.87, -2.929], [-1.619, 4.675, -2.929], [-3.239, 1.87, -2.929], [-6.478, 0.0, -2.296], [-8.097, 2.805, -2.296], [-3.239, 0.0, -2.296], [-4.858, 2.805, -2.296], [0.0, 0.0, -2.296], [-1.619, 2.805, -2.296], [-6.478, 0.0, -0.316], [-8.097, 2.805, -0.316], [-3.239, 0.0, -0.316], [-4.858, 2.805, -0.316], [0.0, 0.0, -0.316], [-1.619, 2.805, -0.316], [-8.097, 4.675, 0.316], [0.0, 1.87, 0.316], [-4.858, 4.675, 0.316], [-6.478, 1.87, 0.316], [-1.619, 4.675, 0.316], [-3.239, 1.87, 0.316], [-8.097, 4.675, 2.296], [0.0, 1.87, 2.296], [-4.858, 4.675, 2.296], [-6.478, 1.87, 2.296], [-1.619, 4.675, 2.296], [-3.239, 1.87, 2.296], [-6.478, 0.0, 2.929], [-8.097, 2.805, 2.929], [-3.239, 0.0, 2.929], [-4.858, 2.805, 2.929], [0.0, 0.0, 2.929], [-1.619, 2.805, 2.929], [-6.469, 0.007, 4.963], [-8.098, 2.8, 4.924], [-3.239, 0.008, 4.916], [-4.851, 2.8, 4.919], [-0.008, 0.005, 4.96], [-1.631, 2.796, 4.921], [-8.098, 4.659, 5.462], [-0.012, 1.9, 5.515], [-4.824, 4.655, 5.501], [-6.469, 1.903, 5.515], [-1.653, 4.654, 5.497], [-3.244, 1.862, 5.557], [-3.254, 1.851, 7.532], [-1.628, 4.648, 7.51], [-4.844, 4.654, 7.515], [-0.029, 0.008, 7.785], [-6.448, 0.014, 7.772], [-6.489, 1.898, 7.538], [-9.705, 1.893, 7.538], [-8.094, 4.673, 7.531], [-1.651, 2.788, 8.189], [-3.235, -0.01, 8.197], [-4.843, 2.799, 8.218], [-8.095, 2.811, 8.224], [-1.648, 2.748, 10.121], [-3.18, 5.53, 10.116], [-4.872, 2.802, 10.152], [-8.121, 2.851, 10.166], [-3.286, 1.734, 10.912], [-0.052, 2.047, 11.051], [-1.841, 4.434, 11.115], [-4.474, 4.414, 11.18], [-6.482, 2.266, 11.194], [-8.557, 4.314, 11.37], [-0.27, 0.118, 11.312], [-5.775, 0.344, 11.49], [-0.505, 3.161, 13.355], [-5.365, 0.435, 13.336], [-0.482, 0.322, 13.368], [-2.971, 4.607, 13.409], [-2.92, 1.738, 13.42], [-5.343, 3.182, 13.45], [-7.821, 1.781, 13.494], [-7.75, 4.586, 13.616], [-3.748, 3.175, 15.701], [-1.313, 4.574, 15.702], [-8.627, 3.17, 15.744], [-8.625, 0.406, 15.737], [-3.724, 0.369, 15.738], [-1.325, 1.776, 15.728], [-6.169, 1.777, 15.761], [-6.151, 4.598, 15.8], [-9.428, 4.586, 18.016], [-4.554, 4.581, 18.032], [-9.433, 1.778, 18.03], [-4.561, 1.781, 18.016], [-6.981, 0.38, 18.06], [-2.129, 0.378, 18.033], [-7.005, 3.183, 18.059], [-2.141, 3.187, 18.036], [-7.832, 4.578, 20.321], [-2.966, 4.571, 20.314], [-7.831, 1.79, 20.32], [-2.969, 1.784, 20.307], [-0.584, 0.373, 20.336], [-5.442, 0.383, 20.334], [-0.545, 3.19, 20.351], [-5.398, 3.183, 20.35], [-6.986, 0.374, 22.618], [-2.136, 0.382, 22.609], [-6.957, 3.187, 22.602], [-2.102, 3.17, 22.598], [-9.43, 1.771, 22.615], [-4.573, 1.772, 22.627], [-9.431, 4.596, 22.634], [-4.568, 4.596, 22.609]]}, "structure_relaxed_in_r2scan": {"lattice_angstrom": [[0.0, 5.61, 0.0], [-9.716, 0.0, 0.0], [-0.722, -0.606, 41.096]], "species": ["Pt", "Ta", "Pt", "Ta", "Pt", "Pt", "Pt", "Pt", "Pt", "Pt", "Pt", "Pt", "Pt", "Pt", "Ta", "Ta", "Zn", "Zn", "Ta", "O", "O", "O", "O", "O", "Zn", "O", "Zn", "Zn", "Zn", "O", "Zn", "O", "O", "O", "O", "O", "Zn", "Zn", "Zn", "Zn", "Zn", "O", "O", "O", "O", "O", "O", "Zn", "Zn", "Zn", "Zn", "Zn", "Zn", "O", "O", "O", "O", "O", "O", "Zn", "Zn", "Zn", "Zn", "Zn", "Zn", "O", "O", "O", "O", "O", "O", "Zn", "Zn", "Zn", "Zn", "Zn", "Zn", "O", "O", "O", "O", "O", "O", "Zn", "Zn", "Zn", "Zn", "Zn", "Zn", "O", "O", "O", "O", "O", "O", "Zn", "Zn", "Zn", "Zn", "Zn", "Zn", "O", "O", "O", "Zn", "Zn", "O", "O", "O", "Zn", "Zn", "Zn", "Zn", "O", "O", "O", "O", "Zn", "Zn", "Zn", "Zn", "Zn", "Zn", "O", "O", "Pt", "Ta", "Ta", "Pt", "Pt", "Pt", "Pt", "Pt", "Ta", "Pt", "Ta", "Pt", "Pt", "Pt", "Pt", "Pt", "Pt", "Pt", "Pt", "Pt", "Ta", "Ta", "Pt", "Pt", "Pt", "Pt", "Pt", "Pt", "Pt", "Pt", "Ta", "Ta", "Ta", "Ta", "Pt", "Pt", "Pt", "Pt", "Pt", "Pt"], "cartesian_positions_angstrom": [[-9.504, 0.977, -16.214], [-9.522, 3.772, -16.22], [-4.648, 0.948, -16.246], [-4.643, 3.799, -16.198], [-7.077, 2.36, -16.262], [-2.201, 5.197, -16.281], [-7.074, 5.192, -16.215], [-2.237, 2.362, -16.22], [-0.599, 5.168, -14.008], [-0.578, 2.397, -13.997], [-5.429, 5.15, -13.916], [-5.427, 2.325, -14.046], [-7.89, 3.768, -13.92], [-3.028, 3.801, -13.939], [-3.129, 1.019, -13.565], [-7.918, 0.935, -13.698], [-4.055, 4.33, -11.709], [-6.567, 2.769, -11.901], [-9.307, 4.298, -11.64], [-3.09, 1.148, -11.761], [-8.07, 0.831, -11.843], [-0.705, 2.874, -11.29], [-7.873, 3.587, -10.645], [-0.52, 5.515, -10.566], [-3.465, 2.326, -10.2], [-5.234, 3.121, -10.602], [-9.394, 1.619, -10.213], [-2.156, 4.501, -10.049], [-6.457, 3.791, -9.22], [-3.247, 1.831, -8.287], [-4.752, 2.801, -7.416], [-7.963, 4.671, -8.022], [-9.65, 1.818, -8.276], [-6.483, 2.063, -8.004], [-1.659, 4.612, -8.115], [-5.002, 4.674, -8.021], [-1.592, 2.708, -7.605], [-8.193, 2.813, -7.398], [0.032, 5.515, -7.649], [-3.322, -0.045, -7.598], [-6.491, 0.226, -7.429], [-6.482, 0.047, -5.444], [-8.139, 2.807, -5.441], [-3.233, -0.004, -5.582], [-4.811, 2.808, -5.457], [-0.017, -0.014, -5.605], [-1.612, 2.77, -5.605], [-8.113, 4.707, -4.926], [-0.029, 1.82, -4.91], [-4.856, 4.704, -4.923], [-6.474, 1.923, -4.897], [-1.621, 4.646, -4.966], [-3.202, 1.837, -4.907], [-8.097, 4.675, -2.929], [0.0, 1.87, -2.929], [-4.858, 4.675, -2.929], [-6.478, 1.87, -2.929], [-1.619, 4.675, -2.929], [-3.239, 1.87, -2.929], [-6.478, 0.0, -2.296], [-8.097, 2.805, -2.296], [-3.239, 0.0, -2.296], [-4.858, 2.805, -2.296], [0.0, 0.0, -2.296], [-1.619, 2.805, -2.296], [-6.478, 0.0, -0.316], [-8.097, 2.805, -0.316], [-3.239, 0.0, -0.316], [-4.858, 2.805, -0.316], [0.0, 0.0, -0.316], [-1.619, 2.805, -0.316], [-8.097, 4.675, 0.316], [0.0, 1.87, 0.316], [-4.858, 4.675, 0.316], [-6.478, 1.87, 0.316], [-1.619, 4.675, 0.316], [-3.239, 1.87, 0.316], [-8.097, 4.675, 2.296], [0.0, 1.87, 2.296], [-4.858, 4.675, 2.296], [-6.478, 1.87, 2.296], [-1.619, 4.675, 2.296], [-3.239, 1.87, 2.296], [-6.478, 0.0, 2.929], [-8.097, 2.805, 2.929], [-3.239, 0.0, 2.929], [-4.858, 2.805, 2.929], [0.0, 0.0, 2.929], [-1.619, 2.805, 2.929], [-6.471, 0.007, 4.949], [-8.097, 2.804, 4.913], [-3.24, 0.004, 4.902], [-4.853, 2.799, 4.906], [-0.005, 0.004, 4.945], [-1.63, 2.794, 4.906], [-8.096, 4.661, 5.493], [-0.009, 1.901, 5.527], [-4.826, 4.655, 5.516], [-6.469, 1.904, 5.533], [-1.651, 4.655, 5.506], [-3.244, 1.861, 5.562], [-3.255, 1.852, 7.518], [-1.628, 4.649, 7.497], [-4.848, 4.652, 7.511], [-0.034, 0.01, 7.813], [-6.445, 0.014, 7.813], [-6.487, 1.897, 7.54], [-9.708, 1.891, 7.53], [-8.096, 4.676, 7.554], [-1.655, 2.79, 8.211], [-3.236, -0.006, 8.215], [-4.838, 2.799, 8.249], [-8.098, 2.802, 8.256], [-1.643, 2.759, 10.125], [-3.169, 5.538, 10.114], [-4.85, 2.797, 10.165], [-8.117, 2.81, 10.184], [-3.257, 1.73, 10.948], [-0.067, 2.029, 11.072], [-1.834, 4.452, 11.146], [-4.435, 4.406, 11.218], [-6.452, 2.256, 11.23], [-8.538, 4.287, 11.397], [-0.241, 0.096, 11.32], [-5.775, 0.316, 11.499], [-0.513, 3.14, 13.352], [-5.375, 0.403, 13.348], [-0.487, 0.357, 13.416], [-2.955, 4.599, 13.432], [-2.945, 1.751, 13.456], [-5.367, 3.204, 13.455], [-7.813, 1.813, 13.514], [-7.759, 4.588, 13.642], [-3.793, 3.182, 15.683], [-1.318, 4.582, 15.703], [-8.666, 3.171, 15.733], [-8.638, 0.411, 15.74], [-3.736, 0.361, 15.753], [-1.346, 1.767, 15.751], [-6.179, 1.769, 15.779], [-6.169, 4.603, 15.833], [-9.418, 4.583, 18.006], [-4.543, 4.571, 18.034], [-9.417, 1.793, 18.024], [-4.552, 1.793, 18.014], [-6.956, 0.382, 18.076], [-2.108, 0.376, 18.046], [-7.003, 3.184, 18.047], [-2.134, 3.188, 18.028], [-7.833, 4.577, 20.312], [-2.958, 4.569, 20.304], [-7.828, 1.803, 20.304], [-2.962, 1.788, 20.291], [-0.59, 0.379, 20.323], [-5.45, 0.381, 20.321], [-0.558, 3.189, 20.347], [-5.413, 3.182, 20.35], [-6.99, 0.384, 22.586], [-2.136, 0.385, 22.584], [-6.958, 3.183, 22.586], [-2.1, 3.17, 22.582], [-9.443, 1.783, 22.6], [-4.58, 1.778, 22.61], [-9.434, 4.609, 22.622], [-4.578, 4.591, 22.593]]}}], "notes_on_the_results": {"notes": ["at electron barriers under 0.37 eV the Fermi level is inside r²SCAN's own conduction band, whose electrons may hold the barrier up", "the search could add or remove atoms at the chemical potentials given, as if from a reservoir, and the interface energy includes what that gained; had the two crystals been their only source, with pure elements left over, the same cells would give 1.63 J/m², or less if those elements reacted in turn"]}, "run_times": ["structure search with the learned potential PET-MAD, 3 runs (164 to 166 atoms): 571 to 1,054 s each on 16 vCPUs (AMD EPYC, Intel Xeon).", "r²SCAN relaxation in our DFT code, 2 runs (165 to 166 atoms): 144 to 400 s each on 16 vCPUs (AMD EPYC, Intel Xeon).", "r²SCAN single point in our DFT code (166 atoms): 3,413 s on 16 vCPUs (Intel Xeon).", "r²SCAN single point in our DFT code (165 atoms): 410 s on 16 vCPUs (AMD EPYC)."]}